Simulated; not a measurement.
{"formula": "LaPd2Au4", "space_group": "I4/mmm", "property": "Bader charges", "method": {"name": "r²SCAN, with Bader's analysis of the density", "program": "our DFT code", "known_error": "In our tests on over 100 crystals, our DFT code's and VASP's mean charges of an element differed by 0.01 e in the median, and by about 0.3 e at most, in perchlorates, where our DFT code's match a calculation with all the electrons."}, "notes": ["A Bader charge is not an oxidation state: in a salt it's usually smaller, and in an alloy it also counts how the atoms share the space.", "Our own script averages the atoms' charges, and gives any maximum of the density on a bond between two like atoms of a non-metal or metalloid to those atoms.", "Electrons between the atoms, as in an electride, count as an atom's unless the density has a maximum there.", "The values leave out spin–orbit coupling."], "values": {"mean_charges_e": {"La": 1.76, "Pd": -0.05, "Au": -0.42}, "mean_basin_volumes_Å3": {"La": 19.9, "Pd": 16.7, "Au": 20.2}}, "structure": {"cell": {"a": 7.025, "c": 5.438}, "sites": [["La", "2a", 0, 0, 0], ["Pd", "4d", 0, 0.5, 0.25], ["Au", "8h", 0.3028, 0.3028, 0]], "relaxed_in": "r²SCAN", "starting_structure": "a calculated one from the Alexandria database"}, "ground_state": {"method": "r²SCAN", "program": "our DFT code", "energy_above_hull_meV_per_atom": 33, "magnetic_order": "none"}, "run_times": {"this_property": ["Our DFT code, r²SCAN single point with Bader charges (7 atoms, 9×9×9 k-mesh): 19 s on 4 vCPUs (AMD EPYC)."]}}